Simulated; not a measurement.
{"formula": "Na2PbAt4", "space_group": "Cmmm", "property": "spin–orbit splittings at the band edges", "method": {"name": "r²SCAN with spin–orbit coupling", "program": "dft", "known_error": "In our tests on 11 semiconductors with no atom heavier than tellurium, r²SCAN's split-off energies were typically 5% under the measured ones (in Carrier and Wei, arXiv:cond-mat/0403409), while its gaps are usually too narrow, and its spin splittings have had only one test against measurement (Sakano et al., arXiv:1205.3005)."}, "notes": ["The bands, and so the gap, were made self-consistent with spin–orbit coupling, with no atom moved.", "The crystal has an inversion, which with time reversal keeps every level twofold, so no band's spins are split.", "Coordinates of k are in the reciprocal axes of the conventional cell.", "The remaining notes are on the crystal's structure and ground state.", "Nearly all the compounds of At from which the hull is built are copies of like elements' compounds, so a missing competing phase is likelier than usual.", "Spin–orbit coupling, left out unless a result names it, is strong in At. In our r²SCAN tests it raised four astatides' formation energies by 0.2 eV per At atom, lowered KAtF₄'s by as much, and narrowed the astatides' gaps by up to 0.9 eV.", "The gap in r²SCAN+rVV10 is typically 20 to 30% too narrow, by our tests.", "With spin–orbit coupling a gap in r²SCAN+rVV10 is usually too narrow, so it needn't be nearer the real one than the gap without."], "values": {"r²SCAN_gap_without_the_coupling_eV": 2.66, "r²SCAN_gap_with_the_coupling_eV": 1.8, "valence_top_at": "near k = (0.55, 0, 0)", "conduction_bottom_at": "Γ", "valence_spin_splitting_meV": 0, "valence_spin_splitting_coefficient_α_eV_Å": 0, "conduction_spin_splitting_meV": 0, "conduction_spin_splitting_coefficient_α_eV_Å": 0}, "structure": {"cell": {"a": 9.218, "b": 13.107, "c": 4.636}, "sites": [["Na", "4e", 0.25, 0.25, 0], ["Pb", "2c", 0.5, 0, 0.5], ["At", "4g", 0.2416, 0, 0], ["At", "4j", 0, 0.2467, 0.5]], "relaxed_in": "r²SCAN+rVV10", "starting_structure": "a guess, made by putting other elements into another crystal's structure, with its cell estimated from like compounds, by learned potentials and a fit to DFT's volumes"}, "ground_state": {"method": "r²SCAN+rVV10", "program": "dft", "energy_above_hull_meV_per_atom": 4, "magnetic_order": "none"}, "notes_on_the_results": {"notes": ["Without the coupling, neither edge is a threefold level that lies clear of the other bands, so no split-off energy is given."]}, "run_times": {"this_property": ["r²SCAN single point, 2 runs (7 atoms): 13 s (32 k-points) and 23 s (128 k-points) on 4 vCPUs (Intel Xeon).", "r²SCAN single point with band energies, 2 runs (7 atoms, 32 k-points): 20 s (bands at 42 k-points) and 36 s (bands at 79 k-points) on 4 vCPUs (Intel Xeon).", "r²SCAN+SOC single point with band energies (7 atoms, 32 k-points, with a search for the band edges over many further k-points): 5.1 min on 16 vCPUs (Intel Xeon).", "Together these used 87 vCPU-minutes."]}}